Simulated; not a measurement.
{"film": "amorphous In–Zn oxide (In:Zn = 2:1)", "defect": "one added H", "series": "Added H atoms in amorphous In–Zn oxide (In:Zn = 2:1), from site to site", "method": "Plane-wave PAW DFT in our DFT code, at the one k-point (¼, ¼, ¼) and at the film's own fixed lattice. r²SCAN found the structures, with the middle of a smooth cutoff at 330 eV in the searches and then at 540 eV. HSE06, DD-PBE0 and HISS are single points at those structures, at 510 eV. DD-PBE0 has 1/ε∞ = 0.246 of exact exchange, by the film's calculated ε∞, and HISS is a double range-separated hybrid. An even number of electrons was relaxed without spin, and then tested for a lower magnetic state in r²SCAN, but in the hybrids only at saddles with a narrow gap. \"HSE06, relaxed\" is no single point, but has each structure converged again in HSE06. At each charge DFT relaxed starting structures about the site, and for a full shell that stayed there a learned potential proposed more. The lowest form at the site was taken, which needn't be the lowest in the cell. Where hops were searched, it then settled, step by step, into any lower minimum that it reaches with its electrons kept, either over less than 0.2 eV or, if that minimum is no hop away, by a way no higher than its lowest hop. Values are for the settled form unless they say otherwise. H was searched throughout one sphere, of radius 3.5 Å about an O, so its forms lie at different places. At +1 it's a hydroxyl. At −1 it was searched as H⁻ on metal, and separately as a hydroxyl beside two electrons that metals trap within 4.2 Å of the H, and a level takes the lower of those in each method unless it says otherwise. That second search mostly began by drawing two metals together as the O between them made way. It had no learned potential, hops or settling, so how fast its form arises is unknown, and charge 0 wasn't started from it. A formation energy has the Fermi level at the conduction edge, counts O from ½O₂ and H from ½H₂ at rest, and has Kumagai and Oba's correction for a charge's images. A level (q/q′) is the Fermi level at which those charges tie. Levels are counted from the same method's conduction edge in the perfect cell, with its atoms at rest, so a negative one is in the gap and a positive one in the band. That edge is at Γ, from a 2×2×2 mesh. Electrons that spread over more than a quarter of the atoms are the band's, and give no value. Atoms' shares and charges, lengths and harmonic wavenumbers are r²SCAN's. A free energy adds the ideal gas and three modes for each atom that comes or goes, and no other change in the film's vibrations or edges. To see whether the glass itself had relaxed, each full shell's form was undone, with any missing O put back in the best of up to 25 holes. A form one hop away wasn't, and may include such a gain. It's the end of one of the lowest few hops, and others may end lower. In, Ga and Zn count as bonded to O within 2.65, 2.35 and 2.5 Å, and to H within 2.45, 2.2 and 2.25. A bond to O is broken or made if it passes that by 0.15 Å on both sides. Coordinates are in Å from the O, the vacant site, the H or the middle of two H.", "film's_making": "The film is modelled by 8 cubic, periodic and stoichiometric cells of 168 atoms, with no surface and no hydrogen of their own. A learned potential cooled each from a melt, at 30 K/ps from 1,900 to 700 K, at no pressure. Most compositions were cooled more slowly, but those like this one then tend to crystallise. r²SCAN relaxed the cells to zero pressure, though a cube keeps a shear stress of about 1 GPa, and aged them: it put a vacancy (neutral, and +2) or a proton at each O, or a hydride beside each metal atom, relaxed, undid that and relaxed again, and kept any form that was over 0.04 eV lower with no O–O or metal–metal bond. A wider search can still find lower ones. A sputtered or ALD film isn't made so, and its structure may differ.", "known_errors": "At 34 sites r²SCAN's search was repeated with twice the effort and another seed. Of their 60 forms, 49 kept their energy within 0.05 eV. Seven came out lower, by up to 0.4 eV (about 30% of r²SCAN's gap), and four higher, by up to 0.75. Forms in five compositions were relaxed again in cells eight times as large, in r²SCAN at the lower cutoff and with no new search. Some bare vacancies then gave their electrons to the band, and fell by 0.4 to 1.5 eV (30% of r²SCAN's gap or more), so the small cell can hold forms that a film wouldn't. They were all three neutral ones whose filled level lay within 0.3 eV of the conduction edge, three of 13 from there to 0.7, and seven of nine at +1 within 0.6, but none of 13 deeper forms. With electrons kept at the defect, 39 levels moved by 0.05 eV (root mean square; 4% of that gap), and 81 formation energies by 0.06, but 20 others, in which more than five atoms move over 0.5 Å, by 0.18 (15%). At the same structures, 16 r²SCAN levels differed in VASP by 0.04 eV, and 40 formation energies by 0.07 (root mean squares; 3 and 5% of the gap). From each method's conduction edge, 29 levels lay on average 0.57 eV higher in r²SCAN than in the RPA with G₀W₀'s edge, and 0.40 higher in HSE06 (19 and 14% of G₀W₀'s gap). DD-PBE0's and HISS's differed from the RPA's by 2 and 5% of it (root mean squares), though their gaps are 17% wider. Those tests were made before the hydroxyl was searched at −1. With about twice the starts its energy stayed within 0.05 eV at 17 of 24 sites, fell at six, by up to 0.3 eV (about 25% of r²SCAN's gap), and rose at one, by 0.4. A site then also starts from the whole cell's other minima, which lowered about one in eight, by a median of 0.3 eV and up to 1.2. Others may be missed by as much. In cells eight times as large, 20 forms with two electrons trapped beside one H were relaxed again too. Five of the nine whose filled level lay over r²SCAN's conduction edge or within 0.3 eV of it gave them to the band, but none of 11 deeper ones. With their electrons kept, their levels moved by 0.05 eV (root mean square; 3% of r²SCAN's gap). With the hydroxyl, 13 r²SCAN levels differed in VASP by 0.02 eV (2% of the gap), and 11 lay on average 0.57 eV over the RPA's, HSE06's 0.36 over, DD-PBE0's 0.04 under and HISS's 0.06 over (19, 12, 1 and 2% of G₀W₀'s gap). The correction for images puts its whole charge at the H, which by a model of two point charges lowers its level by about 0.02 eV.", "lab_check": "We found no measured thermodynamic level or formation energy of this defect in an amorphous film, so those and their trends with composition are unchecked. r²SCAN and HSE06 make H a shallow donor in crystalline ZnO, In₂O₃ and β-Ga₂O₃, as H or muonium is observed to be, while DD-PBE0 and HISS put its (+1/−1) level 0.3 eV under β-Ga₂O₃'s conduction edge. In dense amorphous InGaZnO₄ each method makes the lowest H⁺ stabler than the lowest H⁻ up to the conduction edge, in all eight cells, and in HSE06 no neutral atom was stable at any of 58 sites, as measured carriers and muons imply. A hydroxyl beside two trapped electrons, which was searched after that check, is stabler than the cell's lowest H⁺ at the edge in one of them in DD-PBE0 and HISS, and in none in r²SCAN or HSE06. With no bar set, H⁻'s filled level there (at the 50 or so sites where it stood out from the valence band) was on average 27% shallower in HSE06 than a measured state that grows with H but may be OH's, and 3 to 6% deeper in HISS and DD-PBE0. Five of hydrogen's harmonic wavenumbers in crystalline ZnO and In₂O₃ were 5.3% from measured ones in r²SCAN (root mean square, with the stretches' anharmonicity taken out), which just misses our bar of 5%. HSE06's gap of amorphous InGaZnO₄ is 21% under measured ones, and DD-PBE0's and HISS's are 8 to 9% over.", "cell": {"atoms": "In48 Zn24 O96", "side_Å": 13.02, "film's_density_g/cm³": 6.48}, "site": "cell 4, site 82, an O that was chosen at random, apart from its cell's others", "cell's_gap_eV": {"r²SCAN": 0.88, "HSE06": 1.9, "DD-PBE0": 2.55, "HISS": 2.79, "HSE06, relaxed": 1.97}, "calculated_static_permittivity_in_the_correction": 14.2, "charges": [{"charge": "+1", "starting_structures": "53, of which 7 went to another place or bonding", "hydrogen_is": "a hydroxyl", "hydrogen": [{"nearest_O_Å": 1.012, "next_O_Å": 1.61, "between_those_O_Å": 2.62, "nearest_O's_metals": "In at 2.19 Å (6 O), In at 2.22 Å (6 O), In at 2.25 Å (6 O)", "Bader_charge_e": 0.63}], "from_the_chosen_site_Å": 2.66, "film's_change": {"furthest_move": "O by 0.89 Å", "move_over_0.5_Å": "1 O and 1 In", "bonds_broken": "1 In–O and 2 Zn–O", "bonds_made": "2 In–O"}, "atoms_within_3.5_Å_xyz": "H 0.00 0.00 0.00; O 0.98 0.12 -0.21; O -1.58 -0.24 0.20; In -1.07 -2.32 0.33; In 1.53 2.21 0.15; O -0.60 2.65 0.26; In 1.47 -0.02 -2.40; O -0.70 0.04 -2.76; In -2.27 0.87 -1.52; O 1.16 -2.74 -0.11; In 2.76 -1.10 0.33; In -2.16 1.49 1.49; O -0.90 0.58 2.98", "H's_wavenumbers_cm⁻¹": [2766, 1179, 1043], "formation_energy_eV": {"r²SCAN": -1.21, "HSE06": -1.06, "DD-PBE0": -0.77, "HISS": -0.76, "HSE06, relaxed": -0.98}, "of_which_the_images'_correction_in_r²SCAN_eV": 0.07, "to_add_for_a_free_energy_eV": {"for its H, against 0.05 bar of H₂": {"100 °C": 0.43}}}, {"charge": "0", "searched_without": "any start from the hydroxyl beside trapped electrons, which with one electron may be a form too, and the lowest", "starting_structures": "2, of which 2 gave electrons to the conduction band", "no_form": "r²SCAN found none here, and the hybrids weren't tried."}, {"charge": "−1", "searched_as": "H⁻ on metal", "starting_structures": "45, of which 18 gave electrons to the conduction band and 1 went to another place or bonding", "hydrogen_is": "H on metal", "hydrogen": [{"nearest_O_Å": 2.472, "its_metals": "In at 1.81 Å (5 O), Zn at 2.19 Å (4 O)", "Bader_charge_e": -0.45}], "from_the_chosen_site_Å": 2.83, "film's_change": {"furthest_move": "O by 1.61 Å", "move_over_0.5_Å": "3 O", "bonds_broken": "1 In–O and 3 Zn–O", "bonds_made": "2 In–O"}, "atoms_within_3.5_Å_xyz": "H 0.00 0.00 0.00; In -0.66 -1.68 -0.07; Zn -0.50 2.12 -0.24; Zn 2.26 0.81 -0.52; O 0.78 1.68 -1.64; O 0.41 2.01 1.59; O -0.58 -1.49 2.14; In 0.79 0.13 2.56; O 0.38 -1.80 -2.07; O 2.56 0.09 1.30; O -2.35 1.71 0.09; O -2.77 -1.07 -0.04; In 0.40 0.12 -2.95; Zn -2.61 0.33 1.45; O 1.52 -2.71 0.33; O -1.67 0.44 -2.73; Zn -3.14 0.55 -1.34", "H's_wavenumbers_cm⁻¹": [1539, 739, 540], "highest_filled_Kohn–Sham_level_with_over_8%_on_H,_where_near_or_over_the_valence_edge_eV": {"r²SCAN": -0.7, "HSE06": -1.56, "DD-PBE0": -2.2, "HISS": -2.33, "HSE06, relaxed": -1.62}, "formation_energy_eV": {"r²SCAN": 1.59, "HSE06": 1.43, "DD-PBE0": 1.14, "HISS": 1.01, "HSE06, relaxed": 1.41}, "of_which_the_images'_correction_in_r²SCAN_eV": 0.1, "to_add_for_a_free_energy_eV": {"for its H, against 0.05 bar of H₂": {"100 °C": 0.29}}}, {"charge": "−1", "searched_as": "a hydroxyl beside two trapped electrons", "starting_structures": "96, of which 71 gave electrons to the conduction band, 3 trapped their charge elsewhere in the film and 2 went to another place or bonding", "hydrogen_is": "a hydroxyl", "hydrogen": [{"nearest_O_Å": 0.971, "next_O_Å": 2.1, "between_those_O_Å": 2.99, "nearest_O's_metals": "Zn at 2.03 Å (5 O), Zn at 2.05 Å (4 O), Zn at 2.18 Å (6 O)", "Bader_charge_e": 0.57}], "trapped_electrons": {"of_the_highest_filled_level": "In with 3 O has 24% (and gains 0.75 e), Zn with 4 O has 13% (and gains 0.20 e)", "closest_of_those_metals": "In–Zn at 2.65 Å, against 2.95 in the perfect film"}, "from_the_chosen_site_Å": 2.78, "film's_change": {"furthest_move": "O by 2.00 Å", "move_over_0.5_Å": "1 O", "bonds_broken": "1 In–O", "bonds_made": "1 Zn–O"}, "atoms_within_3.5_Å_xyz": "H 0.00 0.00 0.00; O 0.35 0.89 0.17; O -0.94 -1.78 0.63; O 0.80 -0.79 -1.96; Zn 2.25 0.54 -0.43; Zn -0.98 2.14 -0.77; Zn -2.39 -0.49 0.41; O -2.10 0.54 -1.23; Zn -0.46 1.49 2.10; O 0.80 -0.04 2.77; O 2.61 -1.02 0.77; In 0.89 -2.01 1.98; In 0.96 -2.69 -1.18; In -1.22 -0.25 -2.86; O -2.55 0.98 1.60; O -1.02 3.11 1.03", "H's_wavenumbers_cm⁻¹": [3632, 981, 683], "trapped_electrons'_Kohn–Sham_level_eV": {"r²SCAN": 0.14, "HSE06": -0.28, "DD-PBE0": -0.88, "HISS": -0.65, "HSE06, relaxed": -0.47}, "formation_energy_eV": {"r²SCAN": 1.31, "HSE06": 1.15, "DD-PBE0": 0.87, "HISS": 0.86, "HSE06, relaxed": 1.08}, "of_which_the_images'_correction_in_r²SCAN_eV": 0.08, "to_add_for_a_free_energy_eV": {"for its H, against 0.05 bar of H₂": {"100 °C": 0.44}}, "relaxed_at_+1,_in_r²SCAN_at_the_lower_cutoff": {"over_the_form_given_at_+1_eV": 0.17, "film's_furthest_atom_from_its_first_place_Å": 0.56}}], "level_(+1/−1)_from_the_conduction_edge_eV": {"r²SCAN": 1.26, "HSE06": 1.1, "DD-PBE0": 0.82, "HISS": 0.81, "HSE06, relaxed": 1.03}, "that_level_with_each_form_at_−1_eV": {"searched as H⁻ on metal": {"r²SCAN": 1.4, "HSE06": 1.25, "DD-PBE0": 0.96, "HISS": 0.89, "HSE06, relaxed": 1.19}, "searched as a hydroxyl beside two trapped electrons": {"r²SCAN": 1.26, "HSE06": 1.1, "DD-PBE0": 0.82, "HISS": 0.81, "HSE06, relaxed": 1.03}}, "stable_charge_at_the_conduction_edge,_before_any_hop": {"r²SCAN": "+1", "HSE06": "+1", "DD-PBE0": "+1", "HISS": "+1", "HSE06, relaxed": "+1"}, "those_methods_agree_on_it": true, "notes": ["In the first form at −1, the film doesn't go back once the defect is undone, but in r²SCAN stays 0.39 eV over where it began.", "In the second form at −1, in r²SCAN and HSE06, the highest filled level lies over the conduction edge or within 0.3 eV of it, so in a larger cell the band may take its electrons."], "note_on_the_runs": "A run of rough relaxations has up to four, with the time of all and the steps of the longest.", "run_times": ["rough r²SCAN relaxations of a search, in our DFT code, 53 runs (168 to 169 atoms): 55 to 3,042 s each on 4 vCPUs (AMD EPYC, Intel Xeon).", "relaxations with a learned potential, and not DFT, 2 runs (169 atoms): 8 to 10 s each on one shared H100.", "rough r²SCAN relaxations of a search, in our DFT code, 4 runs (168 to 169 atoms): 39 to 339 s each on 8 vCPUs (AMD EPYC).", "r²SCAN relaxation and single point, in our DFT code, 6 runs (168 to 169 atoms): 150 to 240 s each on 8 vCPUs (AMD EPYC).", "single points in HSE06, DD-PBE0, HISS, with the search for lower states, in our DFT code, 2 runs (168 to 169 atoms): 37 to 42 s each on one H200.", "HSE06 relaxation and single point, in our DFT code, 2 runs (169 atoms): 25 to 31 s each on one H100.", "r²SCAN force constants by finite differences, in our DFT code, 3 runs (169 atoms): 202 to 489 s each on 8 vCPUs (AMD EPYC).", "single points in HSE06, DD-PBE0, HISS, with the search for lower states, in our DFT code, 2 runs (169 atoms): 43 to 50 s each on one H100.", "HSE06 relaxation and single point, in our DFT code, 2 runs (168 to 169 atoms): 23 to 26 s each on one H200.", "the molecule H₂ in each method, in our DFT code (2 atoms): 141 s on 8 vCPUs (AMD EPYC).", "single points in r²SCAN, HSE06, DD-PBE0, HISS, with the search for lower states, in our DFT code (168 atoms): 123 s on one H200.", "single points in HSE06, with the search for lower states, in our DFT code (168 atoms): 38 s on one H200."]}